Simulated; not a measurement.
{"formula": "Rb2PaU3O12", "space_group": "R-3m", "property": "magnetic ground state among collinear orders", "method": {"name": "r²SCAN", "program": "dft", "known_error": "On compounds of Ce, Yb and the actinides in our tests, it told rightly whether a magnet has a net moment or is an antiferromagnet in 29 of 41, and gave moments to 30 of 43 that have no magnetic order. Its competing phases and elements may have used any of our builds. Put on one zero, their energies agreed within 0.13 meV per atom in nine of ten, but about one magnetic run in fifty ended in another state."}, "notes": ["The moments are spins alone, and a site's is that within a sphere whose radius is about 0.4 of its atom's shortest bond.", "The values with spin–orbit coupling rest on a further run, with no atom moved and the spins started along c. All the others leave it out.", "The polarisation is averaged over about 0.1 eV.", "Few compounds of Pa have been made, so a missing competing phase is likelier than usual.", "r²SCAN can give a metal moments that are too large, or that the real one lacks, and can choose the wrong order."], "caution": "Some of these results are doubtful; see the notes after them.", "values": {"magnetic_order": "ferromagnetic", "kind_of_order_is_decided_in_this_method": false, "net_moment_μB_per_formula_unit": 1.0, "magnetisation_T": 0.033, "site_moments_μB": {"U": 0.3}, "spin_polarisation_at_fermi_level_percent": 100, "whole_band_gap_of_the_insulating_spin_eV": 2.82, "with_spin_orbit": {"sizes_of_spin_moments_μB": {"U": 0.24}, "net_spin_moment_μB_per_formula_unit": 0.84}, "without_it_on_the_same_k_points": {"sizes_of_spin_moments_μB": {"U": 0.3}, "net_spin_moment_μB_per_formula_unit": 1.0}, "list_of_orders": [{"order": "parallel spins", "energy_meV_per_magnetic_atom": 0}, {"order": "spins opposed in none of the U–U pairs at 3.96 Å and half at 6.86 Å", "energy_meV_per_magnetic_atom": 0.0}, {"order": "spins opposed in 2/3 of the U–U pairs at 3.96 Å and 1/3 at 6.86 Å", "energy_meV_per_magnetic_atom": 10.0}, {"order": "spins opposed in 2/3 of the U–U pairs at 3.96 Å and half at 6.86 Å", "energy_meV_per_magnetic_atom": 10.0}]}, "structure": {"cell": {"a": 7.925, "c": 19.374}, "sites": [["Rb", "6c", 0, 0, 0.3728], ["Pa", "3a", 0, 0, 0], ["U", "9d", 0.5, 0, 0.5], ["O", "18h", 0.127, 0.873, 0.1869], ["O", "18h", 0.1311, 0.8689, 0.9374]], "relaxed_in": "r²SCAN", "starting_structure": "a calculated one from the Alexandria database"}, "ground_state": {"method": "r²SCAN", "program": "dft", "energy_above_hull_meV_per_atom": 55}, "notes_on_the_results": {"notes": ["By their coarse meshes of k-points, the list's energies can be several meV off.", "The magnetic order is undecided, since the lowest states are too close to rank with confidence. One of them has opposed spins and no net moment, and the values are for another. The pairs that O bridges at over 140° are U–O–U at 3.96 Å (140°).", "This is the lowest state found from seven collinear starts. The list's distances and energies, per U, are from rougher runs with fewer k-points, on the structure relaxed from parallel spins. With the full k-points, and relaxed only where that promised a gain, the best other state lies within 0.1 meV per U of it. The list leaves out further states, from +10.4 up.", "The ground state's Fermi level lies less than 0.1 eV above a gap of about 1.9 eV, with 1 electron between them for every 18 atoms, and about 0.1 eV below a gap of about 0.7 eV, with 2 holes between them for every 18 atoms. It is a half-metal, with its gap in the minority spin. r²SCAN puts the filled 5f levels of protactinium and uranium too high and the empty ones too low, which can close a gap, and then makes its magnetic order and spin polarisation unreliable. Such salts are usually insulators, so the real crystal may well have a gap."]}}